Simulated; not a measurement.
{"formula": "LuTi2Ga4", "space_group": "I4/mmm", "property": "magnetic ground state among collinear orders", "method": {"name": "r²SCAN", "program": "dft", "known_error": "On metals with no moment on V to Ni or in an f shell in our tests, it told rightly whether a magnet has a net moment or is an antiferromagnet in 4 of 7, gave moments to 7 of 18 that have no magnetic order, and made weak magnets' moments several times too large. Its competing phases and elements may have used one too. Put on one zero, their energies agreed within 0.13 meV per atom in nine of ten, but about one magnetic run in fifty ended in another state."}, "notes": ["The moments are spins alone, and a site's is that within a sphere whose radius is about 0.4 of its atom's shortest bond.", "r²SCAN can give a metal moments that are too large, or that the real one lacks, and can choose the wrong order."], "caution": "Some of these results are doubtful; see the notes after them.", "values": {"magnetic_order": "antiferromagnetic", "kind_of_order_is_decided_in_this_method": true, "net_moment_μB_per_formula_unit": 0.0, "site_moments_μB": {"Ti": [0.71, -0.71]}, "list_of_orders": [{"order": "the ground state's order (spins opposed in none of the Ti–Ti pairs at 2.75 Å and all at 4.68 Å)", "energy_meV_per_magnetic_atom": -10.1}, {"order": "spins opposed in none of the Ti–Ti pairs at 2.75 Å and half at 4.68 Å", "energy_meV_per_magnetic_atom": -5.4}, {"order": "parallel spins", "energy_meV_per_magnetic_atom": 0}, {"order": "spins opposed in half of the Ti–Ti pairs at 2.75 Å and half at 4.68 Å (0.4 μB on Ti)", "energy_meV_per_magnetic_atom": 10.8}]}, "structure": {"cell": {"a": 6.615, "c": 5.518}, "sites": [["Lu", "2a", 0, 0, 0], ["Ti", "4d", 0, 0.5, 0.25], ["Ga", "8h", 0.3042, 0.3042, 0]], "relaxed_in": "r²SCAN", "starting_structure": "a calculated one from the Materials Project"}, "ground_state": {"method": "r²SCAN", "program": "dft", "energy_above_hull_meV_per_atom": 0}, "notes_on_the_results": {"notes": ["By their coarse meshes of k-points, the list's energies can be several meV off.", "Spins are parallel out to 2.76 Å, and opposed in all of the Ti–Ti pairs at 4.68 Å and in all at 5.43 Å. The spins form alternating (100) layers, 3.3 Å apart.", "This is the lowest state found from 11 collinear starts. The list's distances and energies, per Ti, are from rougher runs with fewer k-points, on the structure relaxed from parallel spins. With the two compared states relaxed and with the full k-points, this state lies 11.7 meV per Ti below parallel spins. The list leaves out further states, from +11.5 up."]}}